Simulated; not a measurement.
{"formula": "C14H6CoKN2O8", "space_group": "I4_1/a", "property": "orbital make-up of the electronic states", "method": {"name": "r²SCAN+rVV10, with Löwdin's projections of the states", "program": "our DFT code", "known_error": "In our tests on 61 crystals, our DFT code and VASP agreed within 0.05 eV on a centre and 1 point on a share nine times in ten, but another choice of orbitals often changes a share by 10 to 60% of itself, and typically moves a centre by 0.1 eV, or by 0.3 for an early metal's d and 0.7 for a metal's p."}, "notes": ["Our DFT code projects the states on free atoms' orbitals, made orthogonal by Löwdin's method, and our own script averages over energy, so counts and shares are approximate.", "A shell's centre is the mean energy of the middle 80% of its filled states, over all its element's atoms, and its marks are the means around their 10% and 90% points. Its count includes its share of the bonds, so a formally empty shell has one too.", "Energies are from the valence-band top, and states are counted down to −12 eV, or −17 for K 3p. A shell may have gaps between its marks, so its centre is a mean and needn't be a level. Weight in a distant band can pull a mark far out, and the centre too.", "The shares of the highest filled and the lowest empty state are means over any states that are degenerate with them. Those within 0.3 eV can differ, since a flatter band nearby can outweigh that state.", "The rest of the states lies in shells that aren't named, such as most elements' outer s, or in no orbital, as between the atoms. Most metals' empty p shells aren't projected on, so their neighbours' counts and shares take in part of that weight.", "The remaining notes are on the crystal's structure and ground state.", "The gap in r²SCAN+rVV10 is typically 20 to 30% too narrow, by our tests."], "caution": "Some of these results are doubtful; see the notes after them.", "structure": {"origin_choice": 2, "cell": {"a": 6.816, "c": 28.42}, "sites": [["K", "4a", 0, 0.25, 0.125], ["Co", "4b", 0, 0.25, 0.625], ["C", "8e", 0, 0.25, 0.4655], ["C", "16f", 0.0648, 0.0907, 0.7114], ["C", "16f", 0.0659, 0.0844, 0.7602], ["C", "16f", 0.1399, 0.4431, 0.3233], ["O", "16f", 0.041, 0.029, 0.9392], ["O", "16f", 0.1198, -0.0031, 0.633], ["N", "8e", 0, 0.25, 0.5606], ["H", "8e", 0, 0.25, 0.4273], ["H", "16f", 0.1208, 0.4546, 0.2222]], "relaxed_in": "r²SCAN+rVV10", "starting_structure": "a measured one from the Crystallography Open Database"}, "values": {"filled_shells": {"K 3p": {"electrons_per_atom": 6.0, "centre_eV": -11.52, "lower_mark_eV": -11.7, "upper_mark_eV": -11.3}, "Co 3d": {"electrons_per_atom": 7.3, "centre_eV": -1.31, "lower_mark_eV": -5.1, "upper_mark_eV": 0.0}, "C 2p": {"electrons_per_atom": 2.5, "centre_eV": -5.55, "lower_mark_eV": -10.6, "upper_mark_eV": -1.7}, "O 2p": {"electrons_per_atom": 4.7, "centre_eV": -3.34, "lower_mark_eV": -7.3, "upper_mark_eV": -0.8}, "N 2p": {"electrons_per_atom": 3.4, "centre_eV": -5.49, "lower_mark_eV": -9.8, "upper_mark_eV": -2.5}, "H 1s": {"electrons_per_atom": 0.7, "centre_eV": -6.09, "lower_mark_eV": -10.7, "upper_mark_eV": -3.6}}, "shares_within_0.3_eV_of_the_valence_band_top_percent": {"Co 3d": 67, "O 2p": 24, "C 2p": 7, "N 2p": 1, "the rest": 1}, "shares_within_0.3_eV_of_the_conduction_band_bottom_percent": {"C 2p": 33, "Co 3d": 31, "O 2p": 21, "N 2p": 11, "the rest": 4}, "shares_of_the_highest_filled_state_percent": {"Co 3d": 69, "O 2p": 28, "C 2p": 2, "the rest": 1}, "shares_of_the_lowest_empty_state_percent": {"Co 3d": 65, "O 2p": 29, "C 2p": 1, "the rest": 5}}, "ground_state": {"method": "r²SCAN+rVV10", "program": "our DFT code", "energy_above_hull_meV_per_atom": 175, "magnetic_order": "none"}, "notes_on_the_results": {"notes": ["What a shell has below the lowest energy that is counted, as in the 2s bands of N, O and F, is left out, so its count can be short. That limit may run through a band here, so the marks and centres of C 2p and H 1s may depend on it.", "The highest energy at which K 3p holds most of the states is −11.43 eV, with no empty range between that and the next filled states."]}, "run_times": {"this_property": ["Our DFT code, r²SCAN+rVV10 single point with density of states (64 atoms, 4×4×4 k-mesh, 9×9×9 k-mesh for the density of states): 2.1 min on 16 vCPUs (AMD EPYC)."]}}